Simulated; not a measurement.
{"formula": "VCl2·2H2O", "space_group": "C2/m", "property": "relaxed structure and formation energy", "method": {"name": "r²SCAN+U+rVV10 (U = 1 eV on V)", "program": "dft", "known_error": "On molecular and organic crystals with hydrogen in our tests, none with a Hubbard U, it put 14 formation energies 0.1 eV per atom below their measured enthalpies, and made volumes 5% too small, on average. Its competing phases and elements may have used any of our builds. Put on one zero, their energies agreed within 0.13 meV per atom in nine of ten, but about one magnetic run in fifty ended in another state."}, "notes": ["A learned potential took the relaxation's first steps, and DFT finished it. No distortion of lower symmetry was looked for, except any that an order of spins or orbitals brings, so the crystal may be unstable against one.", "The hull is built from a list of measured and predicted phases of these elements, in the same method. Most of those were relaxed by a learned potential and then loosely by DFT, which in a few left the potential's cell as it was.", "The energies of the metals with a U, and of O₂, F₂ and Cl₂, each have a shift that is fitted to measured formation enthalpies.", "The formation energy leaves out zero-point energy, which matters with so much hydrogen.", "The formation energy is relative to V's fitted energy, O₂'s fitted energy, H₂ molecules and Cl₂'s fitted energy.", "Our list of phases has no other structure of this formula, so none was compared.", "Its gap is called direct or indirect in the zone of the magnetic cell, which is twice as large as the crystal's primitive cell and folds its bands.", "In our tests on oxides, the gap in r²SCAN with a U missed measured ones by 0.5 eV on average, and was about as often too wide as too narrow.", "r²SCAN+U+rVV10 can choose the wrong magnetic order, or give one to a crystal that really has none."], "structure": {"cell": {"a": 7.157, "b": 8.723, "c": 3.541, "beta": 97.14}, "sites": [["V", "2a", 0, 0, 0], ["O", "4g", 0, 0.2421, 0], ["H", "8j", 0.0846, 0.3084, 0.1627], ["Cl", "4i", 0.2471, 0, 0.5562]], "relaxed_in": "r²SCAN+U+rVV10 (U = 1 eV on V)", "before_relaxation": {"source": "a calculated one from the Alexandria database", "space_group": "C2/m", "cell": {"a": 7.767, "b": 8.792, "c": 3.723, "beta": 103.18}, "sites": [["V", "2a", 0, 0, 0], ["O", "4g", 0, 0.2449, 0], ["H", "8j", 0.0896, 0.3115, 0.1522], ["Cl", "4i", 0.2304, 0, 0.6047]]}}, "values": {"formation_energy_eV_per_atom": -1.293, "energy_above_hull_meV_per_atom": 0, "band_gap_eV": 3.02, "gap_is_direct": false, "least_direct_gap_eV": 3.07, "density_g_per_cm3": 2.39, "volume_Å3_per_atom": 12.19, "magnetic_order": "antiferromagnetic", "kind_of_order_is_decided_in_this_method": true, "net_moment_μB_per_formula_unit": 0.0, "dimensions_of_bonding": 1, "is_polar": false, "nearest_neighbours_Å": {"O–H": 0.97, "V–O": 2.11, "H–Cl": 2.22}, "neighbours": {"V": "2 O at 2.11 Å (180° apart) and 4 Cl (2 at 2.48 and 2 at 2.51 Å) [VO₂Cl₄ octahedron]", "O": "2 H at 0.97 Å (107° apart) and 1 V at 2.11 Å", "H": "1 O at 0.97 Å, facing 1 Cl at 2.22 Å (O–H···Cl 167°)", "Cl": "2 H at 2.22 Å (bonded to other atoms) and 2 V at 2.48 and 2.51 Å (V–Cl–V 90°)"}, "shortest_distances_of_other_pairs_Å": {"V–V": 3.54}, "lowest_mixture_of_other_formulas": [{"formula": "VCl3·6H2O", "space_group": "P2_1/c", "share_of_atoms": 0.652, "formation_energy_eV_per_atom": -1.209, "structure_is_from": "the Materials Project"}, {"formula": "VCl2", "space_group": "P-3m1", "share_of_atoms": 0.2, "formation_energy_eV_per_atom": -1.623, "structure_is_from": "the Materials Project"}, {"formula": "V(OH)3", "space_group": "R-3", "share_of_atoms": 0.104, "formation_energy_eV_per_atom": -1.631, "structure_is_by_analogy": true}, {"formula": "H2", "share_of_atoms": 0.044}], "energy_above_that_mixture_meV_per_atom": -12}, "notes_on_the_results": {"notes": ["Through its 2 O and 4 Cl, V shares edges with 2 V.", "The strongest bonds, judged by their lengths, form chains, and the shortest contact between those is H–Cl at 2.22 Å. Between atoms other than H it is O–Cl at 3.18 Å.", "Occupations of the d shells' natural orbitals, out of 1 for each spin, with U = 1 eV on V: V, majority 0.99 × 2, 0.98, 0.15, 0.14 and minority 0.12 × 2, 0.04 × 2, 0.02."]}, "run_times": {"relaxation_and_ground_state": ["The learned potential PET-OMat, first guess at the structure, which DFT may not use (9 atoms): 9 s on 4 vCPUs (AMD EPYC).", "r²SCAN+U+rVV10 single point, 13 runs: from 6 s (9 atoms, 54 k-points, light settings) to 14 s (9 atoms, 144 k-points, spin-polarised, light settings) on 4 vCPUs (Intel Xeon), summing to 2.2 min.", "r²SCAN+U+rVV10 single point, 7 runs (spin-polarised, light settings): from 4 s (18 atoms, 40 k-points) to 13 s (36 atoms, 24 k-points) on 16 vCPUs, summing to 51 s.", "r²SCAN+U+rVV10 relaxation, 8 runs (spin-polarised): from 8 s (9 atoms, 384 k-points, 2 steps) to 20 s (9 atoms, 360 k-points, 2 steps) on 16 vCPUs (Intel Xeon), summing to 97 s.", "r²SCAN+U+rVV10 single point with band energies, 2 runs (18 atoms, 192 k-points, spin-polarised): 10 s (bands at 22 k-points) and 12 s (bands at 78 k-points) on 16 vCPUs (Intel Xeon).", "Together these used 55 vCPU-minutes."]}}